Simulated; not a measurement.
{"material": "amorphous Nb₀.₉Y₀.₁O₂.₄ on InAs", "family": "amorphous insulators on silicon, germanium and other cubic channels", "design": {"channel": "InAs", "host": "Nb", "guest": "Y", "share": 0.1, "nitrogen": 0}, "what": "one cell of amorphous Nb₀.₉Y₀.₁O₂.₄", "formula": "Nb27Y3O72", "method": "Quenched from the melt with the learned potential PET-MAD, which also gave the vibrations, and relaxed with its cell in r²SCAN (our DFT code). The gap with vibrations is from one snapshot, so its difference from the gap at rest is noisy. A gap is at Γ. It passes over one filled level for every 20 anions, and up to as many empty ones that are spread over fewer than ten atoms. The number of empty levels that are passed over is 1 in r²SCAN, 0 in HSE06, and in dielectric-dependent PBE0 0 at rest and 0 in the snapshot. So those four gaps may not all end on the same level. With no empty level passed over in each, and the same filled ones, the gaps would be 3.38, 4.42, 5.12 and 4.75 eV. Our DFT code is version 0.2.0, and VASP is version 6.6.1, in our patched build r10. PET-MAD gives forces in two ways, as the gradient of its energy and by a quicker direct prediction, which needn't agree with it. This cell was quenched with the gradient, and the glasses in the method's own check against measurements with the direct forces. The optical permittivity is from r²SCAN in VASP.", "check_against_measurements": {"summary": "This method failed its check, against internal photoemission from one group on 12 channels and photoemission from seven groups on silicon. Between channels, a change in the insulator's conduction edge over the channel's valence edge was 0.68 eV off (root mean square), where 0.5 was allowed and predicting no change gives 0.70. A change of insulator was 0.69 eV off for electrons, against 0.64, and 0.87 for holes, against 0.92. Without silica, both were about twice as far off as predicting no change. Against internal photoemission, the conduction edges of insulators other than silica lay 0.5 eV too low on silicon, on average, and 0.5 eV too high on germanium. Barriers for holes were 0.7 eV too high on average, and Al₂O₃'s and HfO₂'s on silicon 0.9 to 2.3 eV too high. Nine of the alloy channels weren't compared, SiGe among them. The channel's gap, which the barrier for electrons subtracts, is unchecked, as are the density, the permittivity and the bonds.", "properties": {}}, "caveats": ["By our own rule, a cell is partly crystallised if its cations' strongest Bragg peak is over half a perfect crystal's. Glassy ones have 0.15 to 0.4 of it, and some lie between.", "The hybrid's gaps of these glasses can miss those of real films by about 2 eV either way. Silica's is 9.9 eV against a measured 8.9 (Afanas'ev and Stesmans, 2000)."], "quench_ps": 13.8, "partly_crystallised": false, "density_g_cm3": 3.951, "optical_permittivity_zz": 4.117, "gap_ev": {"r2scan": 3.563, "hse06": 4.42, "dielectric_dependent_pbe0": 5.119, "dielectric_dependent_pbe0_with_vibrations": 4.748}, "cations": {"Nb": {"anions_around": 5.37, "median_bond_angstrom": 1.957}, "Y": {"anions_around": 6.333, "median_bond_angstrom": 2.271}}, "largest_force_left_ev_angstrom": 0.037, "structure_from_learned_potential": {"lattice_angstrom": [[12.098, 0.0, 0.0], [0.0, 12.098, 0.0], [0.0, 0.0, 12.098]], "sites_fractional": [["O", 0.192, 0.3801, 0.5288], ["O", 0.0584, 0.306, 0.3945], ["O", 0.2082, 0.8944, 0.4666], ["O", 0.9519, 0.7084, 0.7187], ["Nb", 0.759, 0.9026, 0.9138], ["O", 0.0758, 0.7337, 0.9033], ["O", 0.2493, 0.001, 0.6465], ["O", 0.2533, 0.7355, 0.061], ["O", 0.7492, 0.5726, 0.2931], ["Y", 0.1713, 0.6469, 0.2052], ["Nb", 0.7709, 0.2704, 0.2365], ["Nb", 0.0759, 0.458, 0.4322], ["O", 0.4819, 0.9061, 0.7654], ["O", 0.1791, 0.0844, 0.4041], ["Nb", 0.4909, 0.7624, 0.8398], ["O", 0.2373, 0.1946, 0.8964], ["O", 0.0166, 0.0959, 0.0182], ["Nb", 0.3272, 0.7708, 0.4626], ["O", 0.6859, 0.0302, 0.8465], ["O", 0.3334, 0.012, 0.2377], ["O", 0.6373, 0.2264, 0.1729], ["O", 0.6028, 0.4309, 0.0843], ["O", 0.9334, 0.5345, 0.869], ["O", 0.839, 0.7225, 0.4585], ["Nb", 0.4741, 0.2251, 0.598], ["O", 0.4357, 0.3253, 0.9404], ["Nb", 0.4475, 0.6992, 0.122], ["Nb", 0.3214, 0.4246, 0.2325], ["O", 0.0926, 0.9477, 0.2204], ["O", 0.3552, 0.9001, 0.9479], ["O", 0.9986, 0.939, 0.4588], ["O", 0.0027, 0.3726, 0.7068], ["O", 0.8016, 0.6114, 0.0522], ["O", 0.4611, 0.6708, 0.9733], ["Y", 0.2492, 0.5123, 0.6429], ["Nb", 0.5379, 0.2943, 0.06], ["O", 0.3352, 0.2226, 0.5288], ["Nb", 0.723, 0.209, 0.509], ["Nb", 0.38, 0.9963, 0.081], ["Nb", 0.9925, 0.8344, 0.7943], ["O", 0.7665, 0.3058, 0.3878], ["O", 0.415, 0.3322, 0.1529], ["Nb", 0.7103, 0.5411, 0.1533], ["O", 0.068, 0.5427, 0.565], ["O", 0.274, 0.7975, 0.3048], ["Y", 0.9283, 0.0108, 0.1534], ["Nb", 0.9896, 0.545, 0.7137], ["Nb", 0.4077, 0.9889, 0.6616], ["Nb", 0.3504, 0.2768, 0.8228], ["O", 0.2641, 0.3855, 0.7725], ["O", 0.5018, 0.065, 0.5689], ["O", 0.3996, 0.1354, 0.7403], ["O", 0.0283, 0.6216, 0.0954], ["O", 0.4694, 0.1118, 0.0533], ["O", 0.6409, 0.2521, 0.9323], ["O", 0.2352, 0.0399, 0.0453], ["O", 0.4521, 0.8534, 0.1358], ["O", 0.4036, 0.8646, 0.5566], ["O", 0.718, 0.0829, 0.446], ["O", 0.7889, 0.9634, 0.0448], ["O", 0.8639, 0.2095, 0.5863], ["O", 0.9277, 0.4974, 0.3925], ["Nb", 0.9764, 0.2251, 0.6942], ["Nb", 0.1313, 0.081, 0.9258], ["O", 0.0834, 0.1547, 0.5795], ["Nb", 0.9417, 0.6431, 0.9774], ["O", 0.8706, 0.875, 0.2605], ["O", 0.8516, 0.2159, 0.8052], ["O", 0.6553, 0.5327, 0.4867], ["O", 0.5732, 0.2792, 0.4935], ["O", 0.4651, 0.3271, 0.7099], ["O", 0.3596, 0.5968, 0.2022], ["O", 0.878, 0.7839, 0.9308], ["O", 0.8531, 0.5363, 0.6034], ["O", 0.4559, 0.686, 0.4164], ["O", 0.0524, 0.1315, 0.7937], ["O", 0.42, 0.5064, 0.576], ["O", 0.5868, 0.6458, 0.1612], ["O", 0.4475, 0.457, 0.3457], ["O", 0.8731, 0.9334, 0.7978], ["Nb", 0.118, 0.9974, 0.5596], ["Nb", 0.199, 0.2414, 0.4428], ["O", 0.2564, 0.6734, 0.5444], ["O", 0.3176, 0.7331, 0.8159], ["O", 0.2679, 0.2981, 0.3196], ["O", 0.1304, 0.9255, 0.8742], ["Nb", 0.9411, 0.8179, 0.3779], ["O", 0.0494, 0.7293, 0.3261], ["Nb", 0.2123, 0.9505, 0.3083], ["Nb", 0.7051, 0.1785, 0.8159], ["O", 0.6335, 0.813, 0.9097], ["Nb", 0.2344, 0.7983, 0.9233], ["O", 0.054, 0.9058, 0.6678], ["O", 0.8742, 0.1647, 0.2154], ["O", 0.6512, 0.1993, 0.6721], ["O", 0.2129, 0.4614, 0.1408], ["Nb", 0.5004, 0.5421, 0.458], ["O", 0.5351, 0.6749, 0.7389], ["O", 0.1835, 0.5198, 0.3434], ["O", 0.8018, 0.4003, 0.164], ["Nb", 0.8069, 0.5709, 0.4633], ["O", 0.1259, 0.5702, 0.7624]]}, "structure_after_r2scan": {"lattice_angstrom": [[11.886, -0.244, -0.209], [-0.244, 11.143, -0.15], [-0.209, -0.15, 12.475]], "sites_fractional": [["O", 0.2131, 0.4124, 0.5501], ["O", 0.0793, 0.3267, 0.4114], ["O", 0.1804, 0.8615, 0.4444], ["O", 0.9419, 0.7011, 0.7228], ["Nb", 0.7515, 0.9175, 0.8945], ["O", 0.064, 0.7365, 0.9071], ["O", 0.2376, 0.9779, 0.6214], ["O", 0.2464, 0.7343, 0.0628], ["O", 0.802, 0.6473, 0.2892], ["Y", 0.1675, 0.6332, 0.2014], ["Nb", 0.7586, 0.2584, 0.2691], ["Nb", 0.1058, 0.496, 0.4569], ["O", 0.4521, 0.8647, 0.7317], ["O", 0.19, 0.08, 0.4077], ["Nb", 0.4715, 0.7503, 0.8454], ["O", 0.2399, 0.2109, 0.9419], ["O", 0.0183, 0.09, 0.0089], ["Nb", 0.3144, 0.7539, 0.459], ["O", 0.6633, 0.0472, 0.8218], ["O", 0.3219, 0.0305, 0.2099], ["O", 0.6392, 0.2235, 0.1732], ["O", 0.6033, 0.4499, 0.1013], ["O", 0.922, 0.5189, 0.8591], ["O", 0.8603, 0.7218, 0.4796], ["Nb", 0.4887, 0.2708, 0.6071], ["O", 0.4471, 0.3479, 0.9453], ["Nb", 0.4542, 0.6946, 0.1311], ["Nb", 0.3303, 0.3985, 0.2385], ["O", 0.0909, 0.9561, 0.2117], ["O", 0.3871, 0.8793, 0.9409], ["O", 0.9775, 0.933, 0.4311], ["O", 0.9955, 0.355, 0.6766], ["O", 0.7979, 0.6179, 0.0528], ["O", 0.469, 0.6628, 0.9896], ["Y", 0.3034, 0.54, 0.6952], ["Nb", 0.5469, 0.3025, 0.0598], ["O", 0.3391, 0.2225, 0.5642], ["Nb", 0.7289, 0.2331, 0.5046], ["Nb", 0.3863, 0.9897, 0.0725], ["Nb", 0.9818, 0.8459, 0.7874], ["O", 0.7919, 0.351, 0.422], ["O", 0.4046, 0.3065, 0.1434], ["Nb", 0.7271, 0.5692, 0.1748], ["O", 0.0527, 0.5806, 0.5735], ["O", 0.2847, 0.7979, 0.2895], ["Y", 0.9225, 0.0201, 0.145], ["Nb", 0.9898, 0.5327, 0.7127], ["Nb", 0.3926, 0.9879, 0.6521], ["Nb", 0.3622, 0.2504, 0.8451], ["O", 0.3003, 0.3534, 0.7581], ["O", 0.5068, 0.0932, 0.6029], ["O", 0.3616, 0.0919, 0.7783], ["O", 0.0278, 0.5979, 0.0744], ["O", 0.4719, 0.1152, 0.03], ["O", 0.6567, 0.2694, 0.943], ["O", 0.228, 0.977, 0.0127], ["O", 0.4657, 0.8655, 0.141], ["O", 0.3984, 0.8862, 0.5116], ["O", 0.7022, 0.1421, 0.38], ["O", 0.7783, 0.9876, 0.023], ["O", 0.851, 0.1561, 0.5723], ["O", 0.9563, 0.5115, 0.3895], ["Nb", 0.96, 0.1988, 0.6872], ["Nb", 0.1322, 0.0856, 0.9204], ["O", 0.0807, 0.1493, 0.5703], ["Nb", 0.935, 0.636, 0.9673], ["O", 0.8453, 0.8841, 0.2398], ["O", 0.8369, 0.2203, 0.7854], ["O", 0.6673, 0.5485, 0.4527], ["O", 0.5709, 0.3071, 0.4825], ["O", 0.5162, 0.2658, 0.7644], ["O", 0.36, 0.5771, 0.194], ["O", 0.868, 0.7933, 0.9147], ["O", 0.8443, 0.5048, 0.6063], ["O", 0.4463, 0.6507, 0.4424], ["O", 0.0604, 0.1401, 0.7919], ["O", 0.4515, 0.4468, 0.5909], ["O", 0.593, 0.6632, 0.1925], ["O", 0.4706, 0.4433, 0.3297], ["O", 0.8659, 0.9587, 0.7889], ["Nb", 0.0971, 0.9774, 0.5341], ["Nb", 0.2032, 0.2488, 0.4715], ["O", 0.2727, 0.6832, 0.5803], ["O", 0.2937, 0.7093, 0.8326], ["O", 0.2912, 0.2947, 0.3547], ["O", 0.1292, 0.9253, 0.8406], ["Nb", 0.9129, 0.7973, 0.344], ["O", 0.0327, 0.7308, 0.288], ["Nb", 0.2144, 0.9524, 0.2974], ["Nb", 0.6787, 0.2091, 0.8053], ["O", 0.6257, 0.8089, 0.8822], ["Nb", 0.2242, 0.8046, 0.9332], ["O", 0.0209, 0.9117, 0.6498], ["O", 0.8783, 0.1838, 0.2221], ["O", 0.6697, 0.2596, 0.6497], ["O", 0.1886, 0.4327, 0.1956], ["Nb", 0.5161, 0.5067, 0.4595], ["O", 0.4736, 0.6164, 0.7647], ["O", 0.2067, 0.5888, 0.3796], ["O", 0.7784, 0.419, 0.2203], ["Nb", 0.8323, 0.5576, 0.4695], ["O", 0.1312, 0.5361, 0.7636]]}, "run_times": ["r²SCAN and HSE06 on the channel's crystal in our DFT code (8 atoms): 52 s on 16 vCPUs (AMD EPYC).", "melt and quench of the insulator on the channel with PET-MAD, 10 runs (243 atoms): 661 to 1,520 s each on 16 vCPUs (AMD EPYC, Intel Xeon).", "r²SCAN relaxation of the stack in our DFT code, 10 runs (243 atoms): 390 to 899 s each on 16 vCPUs (AMD EPYC, Intel Xeon).", "melt, quench and vibrations of the glass with PET-MAD, on its energy's gradient, 6 runs (102 atoms): 5,546 to 5,752 s each on 4 vCPUs (AMD EPYC).", "r²SCAN relaxation of the glass in our DFT code, 6 runs (102 atoms): 183 to 516 s each on 16 vCPUs (AMD EPYC).", "levels of the glass in our DFT code, once with HSE06 and twice with dielectric-dependent PBE0, 6 runs (102 atoms): 300 to 372 s each on 16 vCPUs (AMD EPYC, Intel Xeon)."]}